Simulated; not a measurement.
{"reaction": "NBr3 → NBr2 + Br", "what": "Loss of Br from nitrogen tribromide as a radical, in the gas", "about": "Each species is calculated as one uncharged molecule in vacuum, in its lowest form found, whatever its form in a real solid, liquid or vapour. Molecules are chosen to fill series, and some have never been made.", "series": ["Loss of Br from MBr3 as a radical, in the gas", "Loss of X from NX3 as a radical, in the gas", "Loss of Br from NBrₙH₃₋ₙ as a radical, in the gas", "Loss of Br from NBrₙ as a radical, in the gas"], "method": {"program": "The DFT code, in Gaussian basis sets, with all electrons and scalar relativity (X2C).", "structures": "Shapes, conformers and spins were searched with the learned potential OrbMol-v2. The lowest few of each spin were then relaxed in PBE0-D3(BJ), which also gave the harmonic vibrations. That used x2c-TZVPPall on C and H, and the energies' basis on other atoms.", "energies": "Single points on those structures, each with a search for lower electronic states, in x2c-TZVPPall (quadruple zeta from K on) with added diffuse functions, and with no counterpoise correction. Open shells are unrestricted, and so is a singlet where that lowers it. Each species has the spin that is lowest in ωB97M-V, which is the main method. ωB97M(2) is a double hybrid.", "CCSD(T)": "On restricted Hartree–Fock orbitals, in x2c-TZVPPall, plus MP2's change on going to x2c-QZVPPall with added diffuse functions. Hf to Hg instead have cc-pwCVTZ-PP and cc-pwCVQZ-PP, with core potentials. The valence is correlated, with any shells just under it, and the rest is frozen. It isn't extrapolated to a complete basis.", "thermal_terms": "An ideal gas at 1 bar, of rigid rotors with PBE0-D3(BJ)'s unscaled harmonic vibrations. The entropy of modes under about 100 cm⁻¹ is damped by Grimme's formula. Only one conformer counts, so entropies and free energies of floppy molecules are rough. All the methods share these terms, and the spin–orbit shift.", "charges_and_bond_orders": "Intrinsic charges and spin populations come from the DFT code's own form of intrinsic atomic orbitals, and bond orders are Wiberg–Mayer indices in similar orbitals.", "spin_orbit_coupling": "Only degenerate radicals' first-order lowering is counted, from their PBE0 orbitals, or for a free atom from the DFT code's built-in PBE atom."}, "check_against_measurements": "This reaction counts as unchecked, as the check had too few cases like it. On 36 measured main-group bond enthalpies (nearly all to H, halogens or alkyls, and none of them to Ga or In), ωB97M-V is off by a mean of 10 kJ/mol (3.1%), and passes the marks that were set beforehand.", "check_of_the_search": "Of 139 random reactions that were searched again, with 2.5 times the effort and other random starts, 0 of 263 species and 2 of 32 saddles came out over 4 kJ/mol lower. The largest fall in a barrier was 41 kJ/mol (13%). The reaction enthalpies moved by a mean of 0.1 kJ/mol (0.04%). That leaves out 1 whose repeat hadn't ended.", "products_less_reactants": {"enthalpy_at_298_K_kJ_per_mol": {"ωB97M-V": 108.0, "PBE0-D3(BJ)": 105.2, "r²SCAN-D4": 101.4, "ωB97M(2)": 119.7, "CCSD(T)": 117.1}, "agreement": "The 5 values agree on its sign. They span 18 kJ/mol, or 17% of ωB97M-V's.", "its_parts_kJ_per_mol": {"ωB97M-V electronic energy": 125.8, "spin–orbit shift": -15.4, "PBE0-D3(BJ) zero-point energy": -4.6, "heating to 298 K": 2.3}, "PBE0-D3(BJ)_entropy_at_298_K_J_per_mol_K": 138, "ωB97M-V_Gibbs_energy_at_1_bar_kJ_per_mol": {"298 K": 67, "500 K": 39, "700 K": 11}, "D3(BJ)_dispersion's_part_of_PBE0's_value_kJ_per_mol": 7.0}, "the_broken_bond_in_PBE0-D3(BJ)": {"ligand": "Br", "distances_Å": {"N–Br": 1.905}, "bond_order": 0.97, "relaxed_force_constant_N_per_m": 207, "ligand's_intrinsic_charge_e": 0.14, "ligand's_Bader_charge_e": 0.17, "electronic_energy_to_part_the_unrelaxed_fragments_kJ_per_mol": 130, "their_relaxation_afterwards_kJ_per_mol": {"the rest": -7, "the ligand": 0}}, "ceilings_on_the_rate": {"method": "A rough ceiling, as no path was searched: the equilibrium constant, times the rate at which the two products would rejoin if every collision of hard spheres 5 Å across did so, and at most kT/h. A barrier to rejoining, a change of spin or the need to line up makes the real rate lower, perhaps by powers of ten. It's the forward rate alone, in the high-pressure limit, so a small molecule at a reactor's pressure can be far slower, and a surface far faster. The rates aren't checked against measurements, and an error of 10 kJ/mol changes one 8-fold at 300 °C. The methods share their entropies, whose error can be tenfold too, and isn't in the spread.", "200 °C": {"log10_of_the_rate_per_s": {"ωB97M-V": 5.0, "PBE0-D3(BJ)": 5.3, "r²SCAN-D4": 5.8, "ωB97M(2)": 3.7, "CCSD(T)": 4.0}, "spread_across_methods_in_powers_of_ten": 2.0, "in_ωB97M-V": {"set_by": "the products' parting", "ΔH_kJ_per_mol": 108, "log10_of_the_prefactor_of_exp(−ΔH/RT)_per_s": 16.9}}, "300 °C": {"log10_of_the_rate_per_s": {"ωB97M-V": 7.1, "PBE0-D3(BJ)": 7.3, "r²SCAN-D4": 7.7, "ωB97M(2)": 6.0, "CCSD(T)": 6.3}, "spread_across_methods_in_powers_of_ten": 1.7, "in_ωB97M-V": {"set_by": "the products' parting", "ΔH_kJ_per_mol": 107, "log10_of_the_prefactor_of_exp(−ΔH/RT)_per_s": 16.9}}, "400 °C": {"log10_of_the_rate_per_s": {"ωB97M-V": 8.5, "PBE0-D3(BJ)": 8.7, "r²SCAN-D4": 9.0, "ωB97M(2)": 7.6, "CCSD(T)": 7.8}, "spread_across_methods_in_powers_of_ten": 1.4, "in_ωB97M-V": {"set_by": "the products' parting", "ΔH_kJ_per_mol": 107, "log10_of_the_prefactor_of_exp(−ΔH/RT)_per_s": 16.8}}}, "species": [{"species": "NBr3", "name": "nitrogen tribromide", "formula": "Br3N", "spin": "singlet", "starts_relaxed": {"by the learned potential": 16, "by DFT, until clearly higher": 3}, "in_PBE0-D3(BJ)": {"bonds_to_the_centre": [{"ligand": "Br", "count": 3, "distances_Å": {"N–Br": 1.905}, "bond_order": 0.97, "relaxed_force_constant_N_per_m": 207, "ligand's_intrinsic_charge_e": 0.14}], "angles_degrees": {"Br–N–Br": [109]}, "centre's_charge_e": {"intrinsic": -0.42, "Bader": -0.51}, "dipole_moment_D": 0.53, "highest_filled_level_eV": -7.72, "orbital_gap_eV": 4.09, "zero_point_energy_kJ_per_mol": 13.2, "entropy_at_298_K_J_per_mol_K": 331, "strongest_harmonic_infrared_bands_[cm⁻¹,km/mol]": [[464, 2], [607, 84]], "atoms_Å": "N 0.000 0.000 0.000; Br 1.569 0.942 0.530; Br -0.912 1.026 -1.321; Br 0.518 -1.663 -0.772"}}, {"species": "NBr2", "name": "nitrogen dibromide", "formula": "Br2N", "spin": "doublet", "⟨S²⟩_in_ωB97M-V": 0.759, "starts_relaxed": {"by the learned potential": 8, "by DFT, until clearly higher": 3}, "in_PBE0-D3(BJ)": {"bonds_to_the_centre": [{"ligand": "Br", "count": 2, "distances_Å": {"N–Br": 1.841}, "bond_order": 1.19, "relaxed_force_constant_N_per_m": 262, "ligand's_intrinsic_charge_e": 0.2}], "angles_degrees": {"Br–N–Br": [112]}, "centre's_charge_e": {"intrinsic": -0.41, "Bader": -0.42}, "centre's_intrinsic_spin_population": 0.8, "dipole_moment_D": 0.87, "highest_filled_level_eV": -7.67, "orbital_gap_eV": 4.11, "zero_point_energy_kJ_per_mol": 8.6, "entropy_at_298_K_J_per_mol_K": 295, "strongest_harmonic_infrared_bands_[cm⁻¹,km/mol]": [[649, 128]], "atoms_Å": "N 0.000 0.000 0.000; Br -0.697 -0.162 1.697; Br 1.545 -0.980 -0.210"}}, {"species": "Br", "name": "bromine atom", "formula": "Br", "smiles": "[Br]", "spin": "doublet", "⟨S²⟩_in_ωB97M-V": 0.752}], "run_times": ["search over shapes, conformers and spins, with the learned potential OrbMol-v2, 2 runs (3 to 4 atoms): 11 to 12 s each on 4 vCPUs (AMD EPYC, Intel Xeon).", "PBE0-D3(BJ) relaxations and vibrations, in the DFT code, 3 runs (1 to 4 atoms): 7 to 287 s each on 4 vCPUs (AMD EPYC, Intel Xeon).", "single points in four functionals, with PBE0's charges and bond orders, in the DFT code, 3 runs (1 to 4 atoms): 12 to 67 s each on 4 vCPUs (AMD EPYC, Intel Xeon).", "CCSD(T) in a triple-zeta basis, and MP2 in a quadruple-zeta one, in the DFT code, 2 runs (3 to 4 atoms): 23 to 43 s each on 8 vCPUs (AMD EPYC).", "CCSD(T) in a triple-zeta basis, and MP2 in a quadruple-zeta one, in the DFT code (1 atoms): 4 s on 4 vCPUs (AMD EPYC).", "PBE0-D3(BJ) single points of the two unrelaxed fragments, in the DFT code (3 atoms): 6 s on 4 vCPUs (AMD EPYC)."]}